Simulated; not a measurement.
{"formula": "Mg3ZnSe4", "space_group": "P-43m", "property": "surface energy and band edges", "of": {"face": "(2 1 1)", "terminations": ["half a plane of Mg2Se2, with MgZnSe2 at 1.16 Å beneath it as cut", "half a plane of Mg2Se2, with MgZnSe2 at 1.23 Å beneath it as cut"]}, "method": {"name": "r²SCAN+rVV10 on a slab, with HSE06 for the band edges that are marked so", "program": "dft", "known_error": "In our tests on ten faces, ionisation energies were on average 0.4 eV off in HSE06 and 0.8 in r²SCAN, and up to 1.1 and 1.7 too low (MgO), and seven faces' affinities 0.3 and 0.4 eV off on average, and up to 0.9 and 1.2; the surface energy is untested."}, "notes": ["The band edges are the crystal's own, and leave out the face's states in the gap, which either side may hold.", "The cut leaves half of one plane on each side, and a face that ends in a whole plane can have very different values.", "The cut breaks 7.1 Mg–Se (2.56 Å) and 2.4 Zn–Se (2.47 Å) bonds per nm², for the two new faces together.", "The slab's two sides differ, so its energy and stress are their means, and any pair of numbers is in the order of the terminations.", "The slab is bare and stoichiometric. A learned potential (PET-OMat) chose its cut and starting positions, from which r²SCAN+rVV10 relaxed it, with its middle held. A reconstruction may have been missed.", "The remaining notes are on the crystal's structure and ground state.", "The gap in r²SCAN+rVV10 is typically 20 to 30% too narrow, by our tests."], "caution": "Some of these results are doubtful; see the notes after them.", "values": {"mean_surface_energy_J_per_m2": 0.79, "ionisation_energy_eV": [6.95, 6.13], "electron_affinity_eV": [4.16, 3.34], "ionisation_energy_hse06_eV": [7.27, 6.46], "electron_affinity_hse06_eV": [4.02, 3.21], "filled_surface_states_above_valence_top_eV": 0.45, "mean_tensile_surface_stress_averaged_over_directions_N_per_m": 0.3, "outer_atoms_move_out_from_slab_middle_A": [{"Mg": -1.96, "Se": 0.12}, {"Mg": -0.65, "Se": -0.38}]}, "structure": {"cell": {"a": 5.857}, "sites": [["Mg", "3c", 0, 0.5, 0.5], ["Zn", "1a", 0, 0, 0], ["Se", "4e", 0.2434, 0.2434, 0.2434]], "relaxed_in": "r²SCAN+rVV10", "starting_structure": "a calculated one from the Alexandria database", "slab": {"atoms": 64, "thickness_A": 19.1, "surface_cell": {"a": 8.28, "b": 10.15, "gamma": 90.0}}}, "ground_state": {"method": "r²SCAN+rVV10", "program": "dft", "energy_above_hull_meV_per_atom": 31, "magnetic_order": "none"}, "notes_on_the_results": {"notes": ["Relaxing forms new Mg–Se bonds of 2.72 Å in place of severed ones.", "It moves Mg atoms by up to 2.4 Å, so the values are of a face that has rearranged, and may no longer end as it was cut.", "The surface stress isn't converged with thickness: a thinner slab gives 0.0 N/m."]}, "run_times": {"this_property": ["The learned potential PET-OMat, first guess at the structure, which DFT may not use (8 atoms): 7 s on 4 vCPUs (Intel Xeon).", "The learned potential PET-OMat, screening and relaxations of candidate slabs, 4 runs (at most 128 atoms): from 54 s (1 face) to 3.5 min (9 faces) on 16 vCPUs, summing to 6.7 min.", "r²SCAN+rVV10 single point, 14 runs: from 14 s (32 atoms, 16 k-points, cell with vacuum) to 7.1 min (96 atoms, 21 k-points, cell with vacuum) on 16 vCPUs (AMD EPYC), summing to 27 min.", "r²SCAN+rVV10 single point, 9 runs: from 11 s (8 atoms, 162 k-points) to 1.8 min (8 atoms, 1,176 k-points) on 4 vCPUs, summing to 5.5 min.", "r²SCAN+rVV10 relaxation in a fixed cell (24 atoms, 6 k-points, cell with vacuum, 4 steps): 37 s on 4 vCPUs (AMD EPYC 9R45).", "r²SCAN+rVV10 relaxation in a fixed cell, 5 runs (cell with vacuum): from 13 s (24 atoms, 9 k-points, 5 steps) to 2.6 min (64 atoms, 4 k-points, 13 steps) on 16 vCPUs (AMD EPYC), summing to 4.1 min.", "r²SCAN+rVV10 single point with band energies, 3 runs (cell with vacuum): from 27 s (32 atoms, 16 k-points, bands at 20 k-points) to 4.4 min (64 atoms, 6 k-points, bands at 17 k-points) on 16 vCPUs (AMD EPYC), summing to 5.9 min.", "r²SCAN+rVV10 single point with band energies, 2 runs (8 atoms, bands at 1 k-point): 6 s (32 k-points) and 7 s (54 k-points) on 4 vCPUs (AMD EPYC).", "HSE06 single point (8 atoms, 54 k-points): 16 s on 16 vCPUs (AMD EPYC).", "HSE06 single point, 3 runs (cell with vacuum): from 3.6 min (24 atoms, 9 k-points) to 22 min (40 atoms, 4 k-points) on 16 vCPUs (AMD EPYC), summing to 32 min.", "Together these used 21 vCPU-hours.", "These runs were for 6 cuts of its faces together."]}}